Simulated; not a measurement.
{"material": "amorphous SiO₂/largely crystalline HfO₂ with an oxide layer of 50% Dy and 50% Zr, at 10.9×10¹⁴ cations/cm²", "family": "thinner and thicker dipole layers between amorphous silica and largely crystalline hafnia", "design": {"dopant": "Dy", "codopant": "Zr", "share": 50, "cations": 12}, "added_cations_1e14_per_cm2": {"Dy": 5.44, "Zr": 5.44}, "method": "Learned potentials made this structure. NEP89 quenched the two films, and PET-MAD relaxed them, and then, with every mass set to 25 u, melted the middle of the stack at 5000 K, held it at 3200 K for 4.5 ps, cooled it to 1400 K in 9 ps and then to 100 K, and relaxed it. r²SCAN in our DFT code at 500 eV (PAW, Γ point, dipole correction) then relaxed it for up to 12 steps, towards 0.12 eV/Å. Atoms tagged 0 stayed where the potentials put them, and those tagged 2 moved as one body. The undoped stacks' and crystalline oxides' values were calculated beforehand in our DFT code, with the same PAW files. A threshold shift is the vacuum step of a blank, which is the same stack with a layer of HfO₂, less this stack's. The learned potential is poor for open 4f shells, so it melted Y in place of Dy, and only the DFT relaxation tells the two apart. There Dy is trivalent, with its 4f electrons held in the core, so their levels are left out of the gap. The blank's layer has as many cations as this one. What HSE06 adds to the blank is taken from a blank with eight. No cell was tested for whether bonds still join the silica to the hafnia.", "check_against_measurements": "At this dose the method failed its check. With La, Al and Y, mean shifts from the blank were 0.37 V off, where predicting no shift gives 0.29, though the three came out in the measured order. From the stack with no layer, which wasn't the check's zero, they were 0.20 V off. The measured values were interpolated or scaled from other doses, and the other elements and quantities are unchecked at this one. Measured with Dy alone, in other stacks: about −0.25 V from a 1 nm cap, of which an unknown share reached the interface (Van Elshocht et al., Journal of Vacuum Science and Technology B 27, 209, 2009). No measured shift was compared for Zr.", "limits": "There is no silicon channel, gate metal or fixed charge, and the layer was put at the interface by hand. The potentials have no explicit long-range electrostatics. PET-MAD's energies favour large dipoles more than r²SCAN's do, so it probably exaggerates differences between layers. The slab's free faces can set its gap. The melt's height is fixed by an assumed volume for each oxide, which the added thickness mostly repeats.", "note": "This is one small glass. Its step scatters from glass to glass by 0.6 to 1.2 V, depending on the layer, so only the mean of many is a prediction. A state's shares are as our DFT code divides it among the atoms, and another division would give other shares.", "caution": "Some of these results are doubtful; see the notes after them.", "zero_of_the_shifts": "The blank only adds HfO₂ to HfO₂, which should shift nothing, yet its vacuum step lies 0.41 ± 0.05 V from that of the stack with no layer, for an unknown cause. So the zero of these shifts is unsure by about that much, and those from the blank were mostly more negative than the measured ones. This layer's mean shift is negative from the blank and positive from the stack with no layer, so the calculation doesn't show which way it moves a threshold.", "threshold_shift_of_all_cells_V": {"mean": -0.297, "standard_error": 0.068, "cells": 128, "mean_from_the_stack_with_no_layer": 0.113}, "r2SCAN": {"vacuum_step_hafnia_less_silica_eV": -0.397, "slab_gap_eV": 4.194, "highest_filled_state_shares": {"O": 0.94, "Si": 0.01, "Hf": 0.02, "Dy": 0.02, "Zr": 0.02}, "lowest_empty_state_shares": {"O": 0.4, "Si": 0.0, "Hf": 0.58, "Dy": 0.0, "Zr": 0.02}, "threshold_shift_V": -1.352, "largest_force_left_eV_per_angstrom": 0.112, "dopants": {"Dy": {"effective_coordination_number": 5.48, "oxygen_bond_angstrom": 2.281, "share_of_its_oxygens_on_Si": 0.71, "share_of_its_oxygens_on_Hf": 0.16}, "Zr": {"effective_coordination_number": 5.7, "oxygen_bond_angstrom": 2.119, "share_of_its_oxygens_on_Si": 0.47, "share_of_its_oxygens_on_Hf": 0.43}}, "Si_O_Si_bridges": 37, "oxygens_on_one_Si": 23, "O_O_bonds": 0}, "structure_from_the_learned_potentials": {"cell_angstrom": [10.5, 10.5, 31.0], "elements": "O Si O O O Si Si Si Si O O Si O O O O Si O O O O O O Si O Si O O O O O Si O O O O Si O O Si O O Si O Si Si O O O Si Si Si Si O Si Si O Si O O O Si Si O O O O O O O O O O Hf O O O Hf Hf Hf O O O Hf O O O O Hf Hf Hf Hf O Hf Hf O O O O O Hf Hf O O O Hf Hf Hf O O O O O O O Hf O O O O O O O Hf O O Hf Hf Hf O O Hf O O O O Hf O O O O O O Hf O Dy Zr O O O Dy O O Dy O O O O Zr O Zr Dy O Zr Zr O O O Zr Dy O O O O O Dy O", "tags": "100111011111110000011000110101110111101010111000010100011101000001110001222211122121211111112122112221212221222211121112211212122111221122112212111111111111111111111111111111111", "positions_angstrom": [[7.324, 9.54, 11.83], [4.524, 10.298, 6.091], [1.972, 4.996, 6.637], [3.244, 10.372, 10.114], [4.956, 5.915, 16.231], [0.625, 4.565, 12.011], [3.104, 3.962, 7.207], [10.173, 9.057, 16.243], [5.849, 8.95, 11.397], [1.834, 1.717, 17.954], [0.602, 7.752, 16.672], [4.74, 9.177, 16.482], [2.548, 8.608, 11.963], [0.274, 5.859, 12.929], [4.598, 0.019, 7.729], [3.506, 0.895, 5.427], [0.924, 6.164, 7.102], [7.426, 4.479, 6.484], [9.435, 8.549, 8.801], [4.378, 3.433, 17.34], [8.614, 8.611, 16.226], [1.912, 10.171, 7.032], [0.801, 6.593, 8.671], [9.848, 1.529, 6.435], [9.075, 7.66, 13.557], [5.882, 5.759, 11.989], [3.828, 8.836, 5.866], [9.841, 10.257, 12.34], [4.62, 3.964, 6.54], [9.695, 4.271, 11.212], [4.754, 5.751, 10.475], [10.126, 7.373, 9.641], [3.237, 8.404, 8.385], [9.194, 3.015, 14.038], [4.436, 3.082, 10.603], [5.836, 7.439, 11.932], [3.2, 10.088, 11.77], [7.57, 10.186, 7.684], [7.846, 1.624, 12.182], [2.565, 8.672, 6.911], [0.542, 7.753, 10.882], [9.697, 3.078, 6.841], [7.884, 2.059, 13.782], [1.797, 7.444, 14.372], [2.095, 7.463, 15.944], [2.15, 1.126, 6.31], [9.974, 0.565, 7.748], [9.91, 5.659, 6.718], [6.497, 2.114, 7.071], [4.706, 4.316, 9.651], [7.138, 0.727, 6.5], [8.494, 0.217, 11.588], [8.919, 4.444, 7.19], [8.658, 4.427, 8.808], [4.135, 9.626, 9.013], [8.516, 4.973, 10.327], [5.427, 8.989, 9.801], [0.283, 1.181, 17.751], [6.092, 4.233, 8.686], [4.604, 0.278, 16.327], [2.488, 2.455, 7.206], [8.942, 10.105, 8.566], [6.124, 3.7, 7.143], [1.508, 7.546, 6.428], [8.492, 1.073, 5.655], [7.095, 4.958, 11.097], [8.665, 0.317, 9.985], [8.868, 6.542, 10.147], [3.309, 4.565, 8.672], [6.03, 0.002, 5.555], [0.724, 1.404, 5.578], [1.945, 4.972, 11.156], [3.618, 2.689, 23.755], [5.368, 3.806, 24.036], [0.121, 5.216, 23.554], [5.361, 5.177, 25.505], [0.311, 6.67, 19.798], [7.119, 0.056, 21.388], [7.077, 5.373, 21.5], [7.121, 1.223, 25.145], [7.118, 10.466, 23.564], [1.72, 1.321, 21.25], [1.867, 10.427, 25.517], [5.46, 2.692, 20.386], [7.115, 7.94, 23.746], [5.304, 9.318, 21.768], [1.861, 9.357, 21.948], [7.126, 8.944, 19.987], [3.49, 1.931, 16.261], [3.591, 0.23, 21.409], [0.174, 5.319, 21.444], [3.626, 5.473, 21.455], [3.606, 5.217, 23.554], [8.781, 2.839, 20.083], [8.872, 3.805, 24.039], [8.865, 5.18, 25.506], [5.408, 1.31, 21.828], [5.35, 4.07, 21.977], [8.873, 10.427, 25.516], [5.368, 10.428, 25.519], [5.366, 9.058, 24.046], [1.838, 8.033, 20.389], [3.615, 10.465, 23.562], [3.814, 1.616, 19.877], [0.12, 2.69, 23.757], [3.612, 6.468, 25.14], [1.868, 3.807, 24.042], [0.046, 0.202, 21.386], [0.12, 10.468, 23.558], [0.114, 7.942, 23.749], [5.372, 2.37, 25.565], [1.86, 7.62, 25.569], [8.896, 1.338, 21.564], [1.879, 6.625, 21.816], [8.847, 4.075, 21.907], [3.619, 1.22, 25.145], [10.127, 1.37, 19.26], [5.446, 6.603, 21.382], [8.922, 3.815, 18.197], [1.871, 2.37, 25.573], [5.366, 7.618, 25.567], [8.744, 6.538, 21.332], [2.347, 6.084, 16.733], [7.113, 6.47, 25.135], [3.938, 4.155, 19.919], [7.111, 5.216, 23.55], [5.171, 8.086, 19.902], [8.866, 9.058, 24.042], [0.12, 1.219, 25.146], [0.146, 9.2, 19.983], [3.375, 6.762, 19.716], [8.959, 7.996, 19.996], [7.122, 2.691, 23.752], [8.862, 7.62, 25.566], [4.09, 3.094, 14.637], [2.002, 4.1, 21.801], [1.864, 9.058, 24.043], [3.614, 7.941, 23.755], [8.437, 6.964, 18.354], [9.967, 1.915, 16.546], [1.865, 5.178, 25.516], [8.869, 2.37, 25.572], [8.856, 9.305, 21.872], [0.114, 6.472, 25.139], [6.823, 2.948, 14.649], [8.9, 5.536, 14.027], [2.114, 2.903, 19.773], [5.898, 8.478, 15.526], [9.966, 4.849, 15.879], [0.137, 9.549, 14.744], [0.379, 1.324, 13.952], [2.538, 0.839, 12.501], [4.803, 9.916, 12.173], [3.315, 3.056, 12.489], [5.719, 6.3, 18.702], [1.926, 1.526, 15.26], [3.238, 8.552, 16.303], [6.796, 5.701, 13.45], [3.862, 5.26, 17.941], [7.394, 5.27, 15.964], [5.528, 4.611, 14.792], [2.66, 6.828, 10.475], [3.47, 9.288, 19.947], [0.446, 8.134, 13.063], [8.665, 3.457, 16.319], [7.045, 4.041, 20.039], [7.049, 1.486, 19.842], [0.124, 10.114, 17.372], [6.75, 6.932, 17.112], [0.189, 5.547, 17.822], [0.13, 3.821, 20.142], [8.113, 0.676, 14.556], [4.675, 4.941, 12.84], [1.947, 4.43, 18.465], [1.102, 3.217, 12.769], [7.642, 9.119, 14.352], [5.364, 8.664, 17.906]]}, "structure_after_r2SCAN": {"cell_angstrom": [10.5, 10.5, 31.0], "elements": "O Si O O O Si Si Si Si O O Si O O O O Si O O O O O O Si O Si O O O O O Si O O O O Si O O Si O O Si O Si Si O O O Si Si Si Si O Si Si O Si O O O Si Si O O O O O O O O O O Hf O O O Hf Hf Hf O O O Hf O O O O Hf Hf Hf Hf O Hf Hf O O O O O Hf Hf O O O Hf Hf Hf O O O O O O O Hf O O O O O O O Hf O O Hf Hf Hf O O Hf O O O O Hf O O O O O O Hf O Dy Zr O O O Dy O O Dy O O O O Zr O Zr Dy O Zr Zr O O O Zr Dy O O O O O Dy O", "tags": "100111011111110000011000110101110111101010111000010100011101000001110001222211122121211111112122112221212221222211121112211212122111221122112212111111111111111111111111111111111", "positions_angstrom": [[7.34, 9.484, 11.765], [4.524, 10.298, 6.091], [1.972, 4.996, 6.637], [3.244, 10.396, 10.082], [5.328, 5.979, 16.108], [0.742, 4.497, 11.852], [3.104, 3.962, 7.207], [10.559, 8.955, 16.075], [5.854, 8.893, 11.395], [2.258, 1.65, 17.682], [0.992, 7.644, 16.465], [5.127, 9.09, 16.28], [2.696, 8.46, 11.808], [0.565, 5.762, 12.868], [4.598, 0.019, 7.729], [3.506, 0.895, 5.427], [0.924, 6.164, 7.102], [7.426, 4.479, 6.484], [9.435, 8.549, 8.801], [4.809, 3.465, 16.942], [8.987, 8.587, 16.132], [1.912, 10.171, 7.032], [0.801, 6.593, 8.671], [9.848, 1.529, 6.435], [9.34, 7.511, 13.473], [5.901, 5.71, 11.985], [3.828, 8.836, 5.866], [9.769, 10.297, 12.331], [4.62, 3.964, 6.54], [9.65, 4.302, 11.315], [4.746, 5.695, 10.486], [10.152, 7.385, 9.644], [3.237, 8.404, 8.385], [9.439, 2.917, 13.835], [4.453, 3.019, 10.585], [5.842, 7.386, 11.918], [3.229, 9.986, 11.704], [7.57, 10.186, 7.684], [7.749, 1.568, 12.198], [2.565, 8.672, 6.911], [0.599, 7.783, 10.844], [9.697, 3.078, 6.841], [8.086, 1.993, 13.755], [2.232, 7.318, 14.19], [2.503, 7.357, 15.757], [2.15, 1.126, 6.31], [9.974, 0.565, 7.748], [9.91, 5.659, 6.718], [6.497, 2.114, 7.071], [4.706, 4.271, 9.655], [7.138, 0.727, 6.5], [8.452, 0.218, 11.544], [8.919, 4.444, 7.19], [8.658, 4.427, 8.808], [4.135, 9.626, 9.013], [8.522, 4.972, 10.325], [5.4, 8.939, 9.797], [0.712, 1.11, 17.487], [6.092, 4.233, 8.686], [4.926, 0.187, 16.158], [2.488, 2.455, 7.206], [8.942, 10.105, 8.566], [6.124, 3.7, 7.143], [1.508, 7.546, 6.428], [8.492, 1.073, 5.655], [7.083, 4.937, 11.03], [8.642, 0.358, 9.953], [8.91, 6.534, 10.158], [3.309, 4.565, 8.672], [6.03, 0.002, 5.555], [0.724, 1.404, 5.578], [1.792, 4.983, 10.761], [4.07, 2.554, 23.476], [5.82, 3.671, 23.757], [0.574, 5.081, 23.276], [5.814, 5.042, 25.226], [0.757, 6.534, 19.551], [7.581, -0.077, 21.117], [7.508, 5.241, 21.215], [7.573, 1.088, 24.867], [7.571, 10.331, 23.285], [2.167, 1.183, 20.98], [2.319, 10.292, 25.239], [5.913, 2.548, 20.122], [7.568, 7.805, 23.468], [5.765, 9.185, 21.504], [2.3, 9.224, 21.675], [7.593, 8.812, 19.723], [3.836, 1.846, 16.079], [4.026, 0.11, 21.132], [0.604, 5.194, 21.174], [4.083, 5.349, 21.195], [4.059, 5.082, 23.276], [9.221, 2.709, 19.833], [9.324, 3.67, 23.76], [9.317, 5.044, 25.227], [5.853, 1.166, 21.552], [5.805, 3.929, 21.7], [9.326, 10.292, 25.237], [5.821, 10.292, 25.24], [5.818, 8.922, 23.767], [2.286, 7.903, 20.125], [4.068, 10.33, 23.283], [4.254, 1.504, 19.598], [0.573, 2.555, 23.478], [4.064, 6.333, 24.861], [2.321, 3.672, 23.764], [0.495, 0.063, 21.117], [0.572, 10.332, 23.279], [0.567, 7.806, 23.471], [5.824, 2.235, 25.287], [2.313, 7.485, 25.291], [9.348, 1.198, 21.306], [2.332, 6.491, 21.548], [9.268, 3.944, 21.633], [4.072, 1.085, 24.867], [10.545, 1.253, 18.982], [5.874, 6.475, 21.161], [9.413, 3.716, 17.981], [2.323, 2.234, 25.294], [5.819, 7.482, 25.289], [9.187, 6.394, 21.06], [2.725, 5.97, 16.534], [7.566, 6.335, 24.856], [4.414, 4.041, 19.638], [7.563, 5.081, 23.272], [5.637, 7.977, 19.68], [9.319, 8.923, 23.763], [0.573, 1.083, 24.867], [0.6, 9.072, 19.698], [3.835, 6.643, 19.456], [9.426, 7.857, 19.732], [7.575, 2.556, 23.473], [9.314, 7.484, 25.288], [4.564, 2.858, 14.446], [2.484, 3.961, 21.52], [2.317, 8.923, 23.764], [4.066, 7.805, 23.477], [8.953, 6.82, 18.095], [10.408, 1.834, 16.268], [2.317, 5.043, 25.238], [9.322, 2.235, 25.294], [9.323, 9.165, 21.598], [0.567, 6.336, 24.861], [7.174, 2.935, 14.72], [9.06, 5.399, 13.8], [2.56, 2.82, 19.556], [6.288, 8.464, 15.295], [10.288, 4.782, 15.612], [0.443, 9.412, 14.542], [0.583, 1.235, 13.844], [2.474, 0.656, 12.454], [4.824, 9.906, 12.14], [3.489, 2.81, 12.556], [6.254, 6.235, 18.545], [2.334, 1.659, 14.92], [3.623, 8.454, 16.138], [6.912, 5.637, 13.379], [4.269, 5.218, 17.756], [7.751, 5.224, 15.81], [5.771, 4.523, 14.77], [2.722, 6.759, 10.292], [3.914, 9.166, 19.698], [0.749, 7.903, 12.986], [9.041, 3.386, 16.115], [7.483, 3.898, 19.758], [7.502, 1.338, 19.581], [0.637, 10.042, 17.105], [7.199, 6.894, 16.914], [0.586, 5.459, 17.547], [0.58, 3.654, 19.947], [8.411, 0.671, 14.589], [4.759, 4.849, 12.854], [2.364, 4.337, 18.264], [1.301, 3.157, 12.55], [8.066, 9.104, 14.208], [5.78, 8.573, 17.689]]}, "notes_on_the_results": {"known_limit": "Where our DFT code holds a lanthanide's 4f shell in the core, it uses pslibrary's PAW files with an added f projector. That projector was set by agreement with VASP, so a repeat in VASP isn't wholly independent. "}, "run_times": ["melt and quench of 2 cells with the learned potential PET-MAD, 64 runs (177 atoms): 2,281 to 5,021 s each on 4 vCPUs (AMD EPYC, Intel Xeon).", "r²SCAN relaxation in our DFT code, 128 runs (177 atoms): 111 to 1,542 s each on 16 vCPUs (AMD EPYC, Intel Xeon).", "HSE06 single point in our DFT code, 4 runs (177 atoms): 526 to 774 s each on 16 vCPUs (AMD EPYC)."]}